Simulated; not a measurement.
{"formula": "GaSbS3", "space_group": "Pnma", "property": "one free layer's structure and bands, and the energy to peel it off the crystal", "method": {"name": "r²SCAN+rVV10, with HSE06 for the gap that is marked so", "program": "dft", "known_error": "In our tests its exfoliation energies lay within the wide scatter of measurements for three crystals and 35% under the one measurement for a fourth, the gaps of 11 monolayers were on average a fifth narrower than tunnelling spectra give on a substrate (which itself narrows them), and the ionisation energies of three dichalcogenides were within 0.15 eV of the usual values on a substrate, so that with the narrow gaps their affinities came out 0.4 to 0.6 eV too large, while wide-gap BN's ionisation energy was 1.5 eV too small. Those tests were all without HSE06."}, "notes": ["X lies along the layer's a, and Y along its b.", "The layer's other figures leave out spin–orbit coupling.", "The layer was relaxed with about 14 Å of vacuum between its images, keeping its symmetry, and wasn't tested for distortions or unstable vibrations. Its cell is converged to about 0.3% by its stress, with any steps made between relaxations in fixed cells.", "The space group and the ground state are the bulk crystal's, as are the sizes of the errors in the later notes, though their warnings about the method hold for the layer too.", "The remaining notes are on the crystal's structure and ground state.", "The gap in r²SCAN+rVV10 is typically 20 to 30% too narrow, by our tests."], "caution": "Some of these results are doubtful; see the notes after them.", "structure": {"free_layer": {"layer_group_in_its_standard_setting": "p2_1/m11", "cell": {"a": 3.823, "b": 9.377, "gamma": 90.0}, "columns": ["element", "x", "y", "height_Å"], "atoms": [["Ga", 0.25, 0.9131, -0.971], ["Ga", 0.75, 0.0869, 0.971], ["Sb", 0.75, 0.5359, -1.639], ["Sb", 0.25, 0.4641, 1.639], ["S", 0.25, 0.7271, -2.346], ["S", 0.75, 0.0555, -1.341], ["S", 0.25, 0.3577, -0.566], ["S", 0.75, 0.6423, 0.566], ["S", 0.25, 0.9445, 1.341], ["S", 0.75, 0.2729, 2.346]], "relaxed_in": "r²SCAN+rVV10"}, "bulk_crystal": {"cell": {"a": 9.093, "b": 3.841, "c": 13.016}, "sites": [["Ga", "4c", 0.0933, 0.25, 0.0738], ["Sb", "4c", 0.0237, 0.25, 0.6284], ["S", "4c", 0.0529, 0.25, 0.8974], ["S", "4c", 0.148, 0.25, 0.462], ["S", "4c", 0.277, 0.25, 0.1863]], "relaxed_in": "r²SCAN+rVV10", "starting_structure": "a guess, made by putting other elements into another crystal's structure, and relaxing or resizing it with learned potentials"}}, "values": {"exfoliation_energy_meV_per_Å2": 22.2, "exfoliation_energy_meV_per_atom": 78, "layer_band_gap_eV": 2.06, "layer_gap_is_direct": false, "layer_least_direct_gap_eV": 2.28, "layer_valence_top_at": "a point 0.3 of the way from Γ to X", "layer_conduction_bottom_at": "Γ", "layer_band_gap_hse06_eV": 2.6, "layer_band_gap_with_spin_orbit_eV": 2.03, "layer_ionisation_energy_eV": 5.77, "layer_electron_affinity_eV": 3.72, "layer_magnetic_order": "none", "layer_thickness_between_outermost_nuclei_Å": 4.69, "layer_strain_when_freed_percent": {"least": -0.5, "greatest": 3.1}, "layer_spacing_in_the_crystal_Å": 6.51, "shortest_contact_between_layers_Å": 3.51}, "ground_state": {"method": "r²SCAN+rVV10", "program": "dft", "energy_above_hull_meV_per_atom": 33, "magnetic_order": "none"}, "notes_on_the_results": {"notes": ["Where the edges lie is less sure than the gap, since other valleys may come close.", "In HSE06, by the DFT code, at the same positions and without spin–orbit coupling, the layer's gap is 2.60 eV, indirect by 0.22 eV. The crystal's gap in HSE06 is 2.16 eV.", "In the DFT code's r²SCAN+rVV10, the layer's gap is 2.03 eV with spin–orbit coupling and 2.06 eV without.", "The shortest contact between the crystal's layers is Sb–S, which may be partly a chemical bond, unlike those in the van der Waals crystals of our tests."]}, "run_times": {"this_property": ["r²SCAN+rVV10 single point, 11 runs: from 7 s (10 atoms, 15 k-points, cell with vacuum) to 46 s (20 atoms, 54 k-points) on 4 vCPUs, summing to 5.0 min.", "r²SCAN+rVV10 single point, 2 runs (20 atoms, 54 k-points): 13 to 14 s each on 16 vCPUs (AMD EPYC).", "r²SCAN+rVV10 relaxation in a fixed cell, 5 runs (10 atoms, 18 k-points, cell with vacuum): from 8 s (6 steps) to 13 s (7 steps) on 16 vCPUs (AMD EPYC), summing to 51 s.", "r²SCAN+rVV10 single point with band energies, 4 runs (10 atoms, cell with vacuum): from 11 s (16 k-points, bands at 52 k-points) to 17 s (16 k-points, bands at 67 k-points) on 16 vCPUs (AMD EPYC), summing to 56 s.", "HSE06 single point with band energies (10 atoms, 18 k-points, bands at 5 k-points): 24 s on 32 vCPUs (AMD EPYC).", "HSE06 single point with band energies (20 atoms, 24 k-points, bands at 2 k-points): 36 s on 16 vCPUs (AMD EPYC).", "r²SCAN+rVV10+SOC single point with band energies (10 atoms, 15 k-points, bands at 15 k-points, cell with vacuum): 28 s on 16 vCPUs (AMD EPYC).", "Together these used 86 vCPU-minutes."]}}